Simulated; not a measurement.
{"formula": "TaS2", "space_group": "C2/m", "property": "electric field gradients and quadrupole couplings", "method": {"name": "r²SCAN+rVV10", "program": "dft", "known_error": "In our tests on 74 crystals, 83 quadrupole couplings of various elements lay typically 10% from the measured ones, and within 25% four times in five, though small ones can be far off."}, "notes": ["The gradients are for atoms at rest. Vzz is the tensor's principal value of largest size. A coupling is the size of eQVzz/h, for the isotope's tabulated quadrupole moment Q (Stone, IAEA, INDC(NDS)-0833, 2021). A site's number counts its element's sites in the structure's order.", "Spin–orbit coupling is left out, which can move the gradients at and beside Ta. In our tests it moved some heavy elements' by next to nothing, and Bi's in Bi₂Se₃ by over half."], "caution": "Some of these results are doubtful; see the notes after them.", "structure": {"cell": {"a": 13.206, "b": 3.366, "c": 8.37, "beta": 109.38}, "sites": [["Ta", "2a", 0, 0, 0], ["Ta", "4i", 0.3421, 0, 0.684], ["S", "4i", 0.022, 0, 0.3076], ["S", "4i", 0.3023, 0, 0.3653], ["S", "4i", 0.3583, 0, 0.9789]], "relaxed_in": "r²SCAN+rVV10", "starting_structure": "a calculated one from the Alexandria database"}, "values": {"sites": {"Ta1": {"Vzz_1e21_V_per_m2": -14.6, "asymmetry": 0.45, "isotope": "181Ta", "quadrupole_coupling_size_MHz": 1120, "highest_NQR_line_MHz": 235}, "Ta2": {"Vzz_1e21_V_per_m2": -14.6, "asymmetry": 0.09, "isotope": "181Ta", "quadrupole_coupling_size_MHz": 1118, "highest_NQR_line_MHz": 239}, "S1": {"Vzz_1e21_V_per_m2": 2.33, "asymmetry": 0.67, "Vzz_axis": "at 86° to its shortest bond (to Ta)", "isotope": "33S", "quadrupole_coupling_size_MHz": 3.91, "highest_NQR_line_MHz": 2.1}, "S2": {"Vzz_1e21_V_per_m2": -1.45, "asymmetry": 0.3, "Vzz_axis": "at 60° to its shortest bond (to Ta)", "isotope": "33S", "quadrupole_coupling_size_MHz": 2.42, "highest_NQR_line_MHz": 1.23}, "S3": {"Vzz_1e21_V_per_m2": -2.55, "asymmetry": 0.03, "Vzz_axis": "along c (towards a neighbouring Ta)", "isotope": "33S", "quadrupole_coupling_size_MHz": 4.28, "highest_NQR_line_MHz": 2.14}}}, "ground_state": {"method": "r²SCAN+rVV10", "program": "dft", "energy_above_hull_meV_per_atom": 20, "magnetic_order": "none"}, "notes_on_the_results": {"notes": ["By Löwdin's projections, S1's p orbital along the axis of Vzz holds 1.44 electrons, and the two across it 1.50 each on average; S2's p orbital along the axis of Vzz holds 1.56 electrons, and the two across it 1.49 each on average; S3's p orbital along the axis of Vzz holds 1.51 electrons, and the two across it 1.46 each on average. These counts move charge from anions to cations, so they compare only between sites with like neighbours, and to about 0.03 electron. In our tests an imbalance of under 0.2 electron followed the gradient poorly.", "At Ta1 and Ta2, a coarser mesh of k-points may change the gradient by up to a quarter, or by 0.04 × 10²¹ V/m² where it is small.", "The remaining notes are on the crystal's structure and ground state.", "The crystal lies 20 meV per atom above another structure of this formula, a measured one (COD 9007815) in space group P6_3/mmc."]}, "run_times": {"this_property": ["r²SCAN+rVV10 single point with electric field gradients, 2 runs (9 atoms): 10 s (1,120 k-points) and 17 s (2,304 k-points) on 16 vCPUs (AMD EPYC).", "r²SCAN+rVV10 single point (9 atoms, 480 k-points): 11 s on 16 vCPUs (AMD EPYC).", "Together these used 10 vCPU-minutes."]}}